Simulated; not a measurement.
{"formula": "Y3ONS2", "space_group": "C2/m", "property": "point defect", "of": {"defect": "C on O's site"}, "method": {"name": "DD-RSH-CAM supercell at one k-point, with the atoms held where r²SCAN left them after a search in PBEsol, and corrected for its size", "program": "VASP 6.6.1, with our DFT code for the band gap and the permittivities, and pydefect 0.10.1 for the correction", "known_error": "Four deep acceptors' levels were 0.4 to 1.2 eV deeper than measured."}, "notes": ["Charges from +4 to −2 were calculated, in a supercell of 56 atoms whose images lie 9.5 Å apart. There, at one mean-value k-point, away from Γ, VASP relaxed 25 defect structures with PBEsol, and then, with r²SCAN, the best at each charge that the defect held. A relaxation stops, often at its first step in the second functional, once it is predicted to gain under 4 meV more in the first or 8 meV in the second, and that gain is counted. One that runs out of steps may have up to 50 meV left. The size correction (after Kumagai and Oba) uses a static permittivity of 12.4 to 14.9 by axis.", "In our tests on nine oxides of Zn, Cd or main-group metals, DD-RSH-CAM's gap was always wider than the measured one, by 0.7 eV on average. So this gap may be too wide, and levels may lie nearer one edge or both than is given.", "The remaining notes are on the crystal's structure and ground state.", "The gap in r²SCAN is typically 20 to 30% too narrow, by our tests."], "caution": "Some of these results are doubtful; see the notes after them.", "values": {"host_band_gap_eV": 3.81, "stable_charges": [4, 3, -1, -2], "further_charges_may_be_stable": true, "transition_levels": [{"charges": "+4/+3", "above_valence_band_eV": 1.59, "below_conduction_band_eV": 2.22}, {"charges": "+3/-1", "above_valence_band_eV": 2.53, "below_conduction_band_eV": 1.28}, {"charges": "-1/-2", "above_valence_band_eV": 3.1, "below_conduction_band_eV": 0.7}]}, "structure": {"cell": {"a": 15.134, "b": 3.825, "c": 9.522, "beta": 99.54}, "sites": [["Y", "4i", 0.0524, 0, 0.2625], ["Y", "4i", 0.1967, 0, 0.672], ["Y", "4i", 0.3895, 0, 0.0555], ["O", "4i", 0.4599, 0, 0.8613], ["N", "4i", 0.0951, 0, 0.8055], ["S", "4i", 0.2152, 0, 0.1519], ["S", "4i", 0.3648, 0, 0.5302]], "relaxed_in": "r²SCAN", "starting_structure": "a calculated one, made by putting other elements into a structure from the Materials Project or the Crystallography Open Database and relaxing it with the learned potential PET-OMat"}, "ground_state": {"method": "r²SCAN", "program": "our DFT code", "energy_above_hull_meV_per_atom": 7, "magnetic_order": "none"}, "notes_on_the_results": {"notes": ["VASP then ran DD-RSH-CAM on seven of the defect's structures and on the perfect cell, with the atoms held. Those are the states that were stable in r²SCAN or might become so, and the hybrid hasn't tested any other charge. The valence-band top is the perfect cell's highest level, moved by r²SCAN's step from its k-point to the true top, and the gap of 3.8 eV is DD-RSH-CAM's by our DFT code. DD-RSH-CAM's share of exact exchange falls from 100% at short range to 18% at long range, which is the inverse of the crystal's electronic permittivity, and is half way between at 0.4 Å.", "As the Fermi level rises through the gap, the defect's charge goes from +4 to +3, then −1, then −2. (+4/+3) lies 1.59 eV above the valence-band top and 2.22 eV below the conduction-band bottom. (+3/−1) lies 2.53 eV above the valence-band top and 1.28 eV below the conduction-band bottom. It takes more than one electron at once (negative U), and there the charge +2 lies 1.08 eV higher, +1 lies 0.42 eV higher and 0 lies 0.14 eV higher. (−1/−2) lies 3.10 eV above the valence-band top and 0.70 eV below the conduction-band bottom.", "Counting from the valence-band top, the study from r²SCAN's energies, in HSE06's gap of 3.2 eV, has (+4/+3) at 1.13 eV; (+3/−1) at 2.01 eV; (−1/−2) at 2.64 eV. That puts (+4/+3) 2.11 eV, (+3/−1) 1.23 eV and (−1/−2) 0.60 eV below HSE06's conduction-band bottom.", "At a charge of −2, it has 4 Y at 2.20 to 2.26 Å and 1 O at 2.85 Å, where O had 4 Y at 2.24 to 2.29 Å and 1 O at 2.72 Å. At a charge of −1, with one unpaired electron and 80% of the atoms' spin on one C and one Y, it has 4 Y at 2.30 Å and 1 O at 2.84 Å, where O had 4 Y at 2.24 to 2.29 Å and 1 O at 2.72 Å. At a charge of +3, with one unpaired electron and 71% of the atoms' spin on one C and two Y, it has 1 N at 1.25 Å and 2 Y at 2.35 Å, where O had 4 Y at 2.24 to 2.29 Å and 1 O at 2.72 Å (of which 2 Y are now 2.75 to 3.59 Å away and 1 O is now 3.09 Å away), and lies 1.3 Å off the site. At a charge of +4, it has 1 N at 1.21 Å, where O had 4 Y at 2.24 to 2.29 Å and 1 O at 2.72 Å (of which 4 Y are now 2.49 to 3.97 Å away and 1 O is now 3.35 Å away), and lies 1.5 Å off the site, and one N atom has moved 0.8 Å off its site.", "At a charge of +4, DD-RSH-CAM leaves a force of 2.0 eV/Å, net of any in the perfect cell, on an atom, so that state might gain up to some tenths of an eV by relaxing.", "No charge more positive than +4 was calculated, though it may reach one, so a level may be missing. Only the nearest neighbours are listed, so longer bonds may be left out."]}, "run_times": {"this_property": ["Our DFT code, r²SCAN DFPT permittivity and Born charges with their ground state (14 atoms, 60 k-points, further k-points of its own for the field's response): 26 s on 16 vCPUs (Intel Xeon).", "Our DFT code, RPA@r²SCAN dielectric matrix at one q-point with its ground state (14 atoms, 3 k-points, 1,134 empty bands, 150 eV screening cutoff): 13 s on 16 vCPUs (AMD EPYC).", "Our DFT code, DD-RSH-CAM single point (14 atoms, 36 k-points): 79 s on 16 vCPUs (AMD EPYC).", "Our DFT code, DD-RSH-CAM's screened stand-in single point with band energies (14 atoms, 36 k-points, bands at 3 k-points): 68 s on 16 vCPUs (AMD EPYC).", "Our DFT code, r²SCAN single point (14 atoms, 36 k-points): 8 s on 4 vCPUs (AMD EPYC).", "Our DFT code, HSE06 single point with band energies (14 atoms, 36 k-points, bands at 3 k-points): 80 s on 16 vCPUs (AMD EPYC).", "Our DFT code, r²SCAN single point with band energies (14 atoms, 81 k-points, bands at 4 k-points): 13 s on 4 vCPUs (AMD EPYC).", "Our DFT code, r²SCAN DFPT Γ-point phonons, permittivity and Born charges with their ground state (14 atoms, 60 k-points, further k-points of its own for the field's response): 60 s on 16 vCPUs (AMD EPYC).", "pydefect, finite-size charge corrections, 32 runs: 2 to 3 s each on 4 vCPUs, summing to 75 s.", "Its runs, timed or not, include those on the perfect crystal, and the semilocal search for the defect's structures."]}}